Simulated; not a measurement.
{"formula": "La3FeSiS7", "space_group": "P6_3", "property": "phonon spectrum", "method": {"name": "harmonic phonons by finite displacements in r²SCAN", "program": "The DFT code for the forces and phonopy 4.13 for the interpolation, with our own scripts for the force constants and sums", "known_error": "In our tests of r²SCAN on magnetic insulators, mostly with a U, the highest optical frequency at Γ, without any longitudinal shift, was typically 1% from the measured one and at worst 35% (17 crystals), and the entropy, which lacks the spins' part, up to 22% too low (4)."}, "notes": ["The force constants are from frozen waves at 4 distinct wavevectors, on a superlattice that is at least 11 Å across.", "The LO–TO splitting is from Born charges and ε∞ found by perturbation theory with PBEsol+U, on the crystal as relaxed in PBEsol+U, with a U of 3.5 eV on Fe, so the longitudinal modes and the highest frequency are less sure than the rest.", "The optical frequencies at Γ are without the shift of the longitudinal modes.", "The sums over the modes are given whether or not the crystal survives to each temperature, and leave out anharmonicity, thermal expansion and the spins' part.", "An instability between the calculated wavevectors could be missed, as could a weak one to a uniform strain.", "The Debye temperature is that of a Debye spectrum with the same mean frequency, and can lie far from the usual one, which rests on the sound waves.", "The dispersion's lines are in the reciprocal axes of the conventional cell, and run from Γ up to the wave that doubles the primitive cell. A point with * is interpolated, which is least sure for the lowest branches, and can make a real mode imaginary. At ζ = 0 the longitudinal modes have their shift for that direction.", "The remaining notes are on the crystal's structure and ground state.", "r²SCAN can choose the wrong magnetic order, or give one to a crystal that really has none."], "caution": "The crystal's structure or ground state is in some doubt; see the notes after the results.", "structure": {"cell": {"a": 10.297, "c": 5.836}, "sites": [["La", "6c", 0.1264, 0.3563, 0], ["Fe", "2a", 0, 0, 0.2406], ["Si", "2b", "1/3", "2/3", 0.5826], ["S", "2b", "1/3", "2/3", 0.2226], ["S", "6c", 0.0841, 0.2376, 0.4753], ["S", "6c", 0.1144, 0.5883, 0.7199]], "relaxed_in": "r²SCAN", "starting_structure": "a calculated one from the Materials Project"}, "values": {"has_imaginary_modes": false, "highest_frequency_cm-1": 561, "optical_frequencies_at_gamma_cm-1": [52, 52, 52, 71, 71, 78, 78, 78, 86, 86, 88, 91, 91, 94, 112, 112, 113, 113, 126, 129, 136, 137, 137, 141, 141, 151, 158, 158, 158, 158, 160, 165, 173, 173, 177, 177, 185, 185, 197, 202, 213, 213, 218, 222, 222, 224, 224, 236, 250, 250, 270, 270, 273, 273, 275, 282, 289, 296, 296, 298, 298, 394, 396, 494, 494, 512, 512, 543, 548], "highest_longitudinal_frequency_at_gamma_cm-1": 558, "frequencies_at_zone_boundary_cm-1": {"M": [36, 42, 48, 50, 55, 59, 67, 73, 76, 78, 83, 86, 88, 90, 91, 95, 95, 99, 106, 106, 110, 123, 124, 126, 139, 143, 145, 147, 148, 154, 156, 160, 162, 167, 169, 173, 174, 177, 186, 186, 195, 198, 202, 210, 217, 218, 220, 221, 223, 224, 238, 249, 250, 269, 271, 273, 280, 281, 285, 294, 295, 301, 303, 304, 394, 395, 495, 504, 513, 516, 545, 546], "A": [55, 55, 59, 59, 64, 64, 72, 72, 81, 81, 82, 82, 82, 82, 96, 96, 112, 112, 114, 114, 124, 124, 128, 128, 132, 132, 138, 138, 159, 159, 163, 163, 169, 169, 172, 172, 172, 172, 193, 193, 194, 194, 199, 199, 205, 205, 229, 229, 232, 232, 247, 247, 264, 264, 268, 268, 278, 278, 278, 278, 298, 298, 307, 307, 397, 397, 504, 504, 505, 505, 560, 560], "L": [58, 58, 62, 62, 66, 66, 70, 70, 76, 76, 80, 80, 90, 90, 96, 96, 106, 106, 118, 118, 122, 122, 126, 126, 133, 133, 138, 138, 158, 158, 158, 158, 166, 166, 174, 174, 179, 179, 191, 191, 195, 195, 201, 201, 205, 205, 229, 229, 230, 230, 246, 246, 261, 261, 270, 270, 273, 273, 282, 282, 301, 301, 308, 308, 397, 397, 504, 504, 505, 505, 559, 559]}, "dispersion_cm-1": {"(ζ, 0, 0)": {"ζ = 0": [0, 0, 0, 52, 52, 52, 71, 71, 78, 78, 78, 86, 87, 88, 91, 91, 94, 112, 112, 113, 113, 126, 129, 136, 137, 141, 141, 147, 151, 158, 158, 158, 160, 160, 165, 173, 177, 177, 180, 185, 197, 198, 202, 213, 213, 218, 222, 222, 224, 224, 236, 250, 250, 270, 273, 273, 275, 282, 289, 290, 296, 298, 298, 307, 394, 395, 494, 509, 512, 512, 543, 548], "ζ = 1/4*": [23, 26, 41, 50, 54, 57, 65, 70, 78, 79, 81, 85, 86, 88, 90, 93, 97, 107, 108, 111, 113, 122, 127, 133, 139, 141, 144, 146, 151, 155, 157, 159, 160, 166, 168, 170, 177, 178, 181, 185, 197, 197, 203, 213, 215, 217, 221, 221, 224, 224, 237, 250, 250, 270, 271, 273, 278, 281, 286, 292, 295, 300, 301, 306, 394, 395, 494, 506, 512, 514, 544, 548], "ζ = 1/2": [36, 42, 48, 50, 55, 59, 67, 73, 76, 78, 83, 86, 88, 90, 91, 95, 95, 99, 106, 106, 110, 123, 124, 126, 139, 143, 145, 147, 148, 154, 156, 160, 162, 167, 169, 173, 174, 177, 186, 186, 195, 198, 202, 210, 217, 218, 220, 221, 223, 224, 238, 249, 250, 269, 271, 273, 280, 281, 285, 294, 295, 301, 303, 304, 394, 395, 495, 504, 513, 516, 545, 546]}, "(ζ, ζ, 0)": {"ζ = 0": [0, 0, 0, 52, 52, 52, 71, 71, 78, 78, 78, 86, 87, 88, 91, 91, 94, 112, 112, 113, 113, 126, 129, 136, 137, 141, 141, 147, 151, 158, 158, 158, 160, 160, 165, 173, 177, 177, 180, 185, 197, 198, 202, 213, 213, 218, 222, 222, 224, 224, 236, 250, 250, 270, 273, 273, 275, 282, 289, 290, 296, 298, 298, 307, 394, 395, 494, 509, 512, 512, 543, 548], "ζ = 1/3*": [44, 48, 48, 52, 55, 55, 64, 64, 81, 83, 83, 88, 88, 91, 93, 95, 95, 100, 100, 104, 115, 121, 121, 124, 140, 144, 144, 147, 147, 154, 158, 158, 166, 166, 169, 171, 178, 178, 178, 194, 194, 200, 200, 208, 219, 219, 219, 222, 222, 224, 238, 248, 251, 270, 270, 271, 280, 280, 284, 297, 298, 298, 303, 303, 395, 395, 494, 508, 508, 517, 545, 545], "ζ = 1/2": [36, 42, 48, 50, 55, 59, 67, 73, 76, 78, 83, 86, 88, 90, 91, 95, 95, 99, 106, 106, 110, 123, 124, 126, 139, 143, 145, 147, 148, 154, 156, 160, 162, 167, 169, 173, 174, 177, 186, 186, 195, 198, 202, 210, 217, 218, 220, 221, 223, 224, 238, 249, 250, 269, 271, 273, 280, 281, 285, 294, 295, 301, 303, 304, 394, 395, 495, 504, 513, 516, 545, 546]}, "(0, 0, ζ)": {"ζ = 0": [0, 0, 0, 52, 52, 54, 71, 71, 78, 78, 79, 86, 86, 88, 91, 91, 94, 112, 112, 113, 113, 126, 133, 137, 137, 141, 141, 151, 158, 158, 158, 158, 160, 162, 173, 173, 177, 177, 185, 185, 197, 200, 208, 213, 213, 218, 222, 222, 224, 224, 237, 250, 251, 270, 270, 273, 273, 275, 289, 292, 296, 296, 298, 298, 394, 396, 494, 494, 512, 512, 548, 558], "ζ = 1/4*": [38, 38, 57, 58, 61, 62, 65, 71, 72, 74, 83, 84, 85, 87, 87, 95, 95, 110, 113, 115, 116, 128, 135, 137, 138, 139, 142, 147, 154, 158, 158, 160, 163, 165, 170, 172, 175, 176, 185, 186, 196, 197, 206, 207, 208, 210, 224, 225, 227, 230, 240, 252, 256, 268, 270, 271, 274, 277, 284, 286, 296, 297, 301, 305, 396, 397, 497, 498, 509, 510, 554, 560], "ζ = 1/2": [55, 55, 59, 59, 64, 64, 72, 72, 81, 81, 82, 82, 82, 82, 96, 96, 112, 112, 114, 114, 124, 124, 128, 128, 132, 132, 138, 138, 159, 159, 163, 163, 169, 169, 172, 172, 172, 172, 193, 193, 194, 194, 199, 199, 205, 205, 229, 229, 232, 232, 247, 247, 264, 264, 268, 268, 278, 278, 278, 278, 298, 298, 307, 307, 397, 397, 504, 504, 505, 505, 560, 560]}}, "density_of_states": {"bin_width_cm-1": 40, "percent_of_modes": [1, 13, 15, 14, 15, 11, 10, 8, 0, 3, 0, 0, 6, 3, 0]}, "mean_frequency_cm-1": 203, "mean_frequency_by_element_cm-1": {"La": 106, "Fe": 95, "Si": 393, "S": 232}, "debye_temperature_of_the_mean_frequency_K": 389, "widest_gap_cm-1": 97, "branch_groups": [{"branches": 64, "range_cm-1": [0, 308], "kinetic_energy_percent": {"S": 59, "La": 28}}, {"branches": 2, "range_cm-1": [394, 397], "kinetic_energy_percent": {"S": 99}}, {"branches": 4, "range_cm-1": [494, 517], "kinetic_energy_percent": {"Si": 63, "S": 37}}, {"branches": 2, "range_cm-1": [543, 561], "kinetic_energy_percent": {"Si": 63, "S": 37}}], "zero_point_energy_meV_per_atom": 37.7, "vibrational_free_energy_meV_per_atom": {"50 K": 37, "100 K": 33, "200 K": 16, "298 K": -12, "600 K": -139, "1000 K": -366}, "vibrational_entropy_J_per_K_mol_atoms": {"50 K": 3.5, "100 K": 10.7, "200 K": 22.8, "298 K": 31.5, "600 K": 48.0, "1000 K": 60.5}, "isochoric_heat_capacity_J_per_K_mol_atoms": {"50 K": 6.7, "100 K": 14.2, "200 K": 20.5, "298 K": 22.6, "600 K": 24.3, "1000 K": 24.7}, "isochoric_specific_heat_at_298_K_J_per_g_K": 0.374, "mean_on_site_force_constant_N_per_m": {"La": 113, "Fe": 35, "Si": 305, "S": 121}, "rms_displacement_along_one_axis_at_298_K_Å": {"La": 0.091, "Fe": 0.149, "Si": 0.085, "S": 0.097}, "rms_displacement_along_one_axis_at_0_K_Å": {"La": 0.037, "Fe": 0.061, "Si": 0.048, "S": 0.053}, "rms_displacement_by_axis_at_298_K_Å": {"La": {"c": 0.097, "perpendicular to c": 0.088}, "Fe": {"c": 0.109, "perpendicular to c": 0.165}, "Si": {"c": 0.078, "perpendicular to c": 0.089}, "S": {"c": 0.096, "perpendicular to c": 0.098}}}, "ground_state": {"method": "r²SCAN", "program": "dft", "energy_above_hull_meV_per_atom": 44, "magnetic_order": "antiferromagnetic"}, "notes_on_the_results": {"notes": ["The zone's boundary is listed only where a wave doubles the cell. The softest mode there has 56% of its kinetic energy on La, 25% on S and 17% on Fe, and moves the atoms mostly perpendicular to c. Fe moves furthest.", "The forces are those of its calculated antiferromagnetic order at 0 K.", "The remaining notes are on the crystal's structure and ground state.", "Started from a learned potential's guess instead, DFT relaxes the crystal into another form, with space group P1 and 22.71 Å³ per atom, which is 7 meV per atom lower, and which the energy above the hull doesn't count.", "Without a U, the gap in r²SCAN of a compound with moments on an open d shell can be several times too narrow."]}, "run_times": {"this_property": ["r²SCAN single point, 109 runs (spin-polarised): from 57 s (24 atoms, 128 k-points) to 8.0 min (48 atoms, 64 k-points) on 16 vCPUs (AMD EPYC), summing to 8.1 h.", "PBEsol+U single point, 4 runs (24 atoms, spin-polarised): from 23 s (16 k-points, light settings) to 52 s (36 k-points) on 4 vCPUs (AMD EPYC), summing to 2.4 min.", "PBEsol+U single point, 2 runs (24 atoms, spin-polarised): 28 s (112 k-points) and 36 s (128 k-points) on 16 vCPUs (AMD EPYC).", "PBEsol+U search for the lowest filling of the orbitals, 2 runs (24 atoms, 12 k-points, spin-polarised, light settings): 26 s to 2.8 min each on 4 vCPUs (AMD EPYC).", "PBEsol+U relaxation (24 atoms, 45 k-points, spin-polarised, 6 steps): 41 s on 16 vCPUs (AMD EPYC).", "PBEsol+U single point with band energies, 2 runs (24 atoms, 112 k-points, spin-polarised): 60 s (bands at 39 k-points) and 72 s (bands at 79 k-points) on 16 vCPUs (AMD EPYC).", "PBEsol+U DFPT permittivity and Born charges with their ground state (24 atoms, 112 k-points, further k-points of its own for the field's response, spin-polarised): 8.0 min on 16 vCPUs (AMD EPYC).", "phonopy, phonon spectrum and thermal properties from given force constants (24 atoms): 5 s on 4 vCPUs (AMD EPYC).", "phonopy, phonon density of states from given force constants (24 atoms): 3 s on 4 vCPUs (AMD EPYC).", "phonopy, phonon dispersion from given force constants (24 atoms): 2 s on 4 vCPUs (AMD EPYC).", "Together these used 134 vCPU-hours."]}}